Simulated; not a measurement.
{"formula": "Zr4GaPN2", "space_group": "P-6m2", "property": "orbital make-up of the electronic states", "method": {"name": "r²SCAN, with Löwdin's projections of the states", "program": "our DFT code", "known_error": "In our tests on 61 crystals, our DFT code and VASP agreed within 0.05 eV on a centre and 1 point on a share nine times in ten, but another choice of orbitals often changes a share by 10 to 60% of itself, and typically moves a centre by 0.1 eV, or by 0.3 for an early metal's d and 0.7 for a metal's p."}, "notes": ["Our DFT code projects the states on free atoms' orbitals, made orthogonal by Löwdin's method, and our own script averages over energy, so counts and shares are approximate.", "A shell's centre is the mean energy of the middle 80% of its filled states, over all its element's atoms, and its marks are the means around their 10% and 90% points. Its count includes its share of the bonds, so a formally empty shell has one too.", "What a shell has below the lowest energy that is counted, as in the 2s bands of N, O and F, is left out, so its count can be short.", "Energies are from the Fermi level, and states are counted down to −12 eV, or −17 for Ga 4s. A shell may have gaps between its marks, so its centre is a mean and needn't be a level. Weight in a distant band can pull a mark far out, and the centre too.", "Densities of states are of both spins, and are converged to about 5%, except beside narrow peaks and in dips. Those at the Fermi level are averaged over about 0.1 eV, so beside a steep edge they take in its tail.", "The rest of the states lies in shells that aren't named, such as most elements' outer s, or in no orbital, as between the atoms. Most metals' empty p shells aren't projected on, so their neighbours' counts and shares take in part of that weight."], "structure": {"cell": {"a": 3.345, "c": 12.959}, "sites": [["Zr", "2g", 0, 0, 0.3623], ["Zr", "2h", "1/3", "2/3", 0.1703], ["Ga", "1a", 0, 0, 0], ["P", "1d", "1/3", "2/3", 0.5], ["N", "2i", "2/3", "1/3", 0.2634]], "relaxed_in": "r²SCAN", "starting_structure": "a calculated one from the Open Quantum Materials Database"}, "values": {"filled_shells": {"Zr 4d": {"electrons_per_atom": 2.8, "centre_eV": -3.2, "lower_mark_eV": -6.3, "upper_mark_eV": -0.7}, "Ga 4s": {"electrons_per_atom": 1.2, "centre_eV": -6.26, "lower_mark_eV": -8.3, "upper_mark_eV": -3.9}, "Ga 4p": {"electrons_per_atom": 2.2, "centre_eV": -2.37, "lower_mark_eV": -6.3, "upper_mark_eV": -1.1}, "P 3p": {"electrons_per_atom": 3.8, "centre_eV": -3.59, "lower_mark_eV": -5.7, "upper_mark_eV": -1.5}, "N 2p": {"electrons_per_atom": 4.1, "centre_eV": -5.33, "lower_mark_eV": -6.3, "upper_mark_eV": -4.1}}, "states_at_the_fermi_level_per_eV_per_atom": 0.3, "mean_states_per_eV_per_atom_in_ranges_from_the_fermi_level": {"−1.5 to 0 eV": 0.34, "−0.3 to 0 eV": 0.22, "0 to 0.3 eV": 0.35, "0 to 1.5 eV": 0.47}, "shares_at_the_fermi_level_percent": {"Zr 4d": 74, "Ga 4p": 12, "N 2p": 5, "P 3p": 3, "Ga 4s": 1, "the rest": 5}, "states_at_the_fermi_level_per_eV_per_atom_of_its_element": {"Zr 4d": 0.45, "Ga 4s": 0.028, "Ga 4p": 0.29, "P 3p": 0.065, "N 2p": 0.056}}, "ground_state": {"method": "r²SCAN", "program": "our DFT code", "energy_above_hull_meV_per_atom": 99, "magnetic_order": "none"}, "notes_on_the_results": {"notes": ["Within 1.5 eV of the Fermi level the density of states, per eV and atom and averaged over about 0.1 eV, is highest (0.61) at −1.45 eV. It stays above half of that from −2.18 to −0.78 eV, which reaches beyond those 1.5 eV. Within 1.5 eV of the Fermi level it is lowest (0.19) at −0.35 eV."]}, "run_times": {"this_property": ["Our DFT code, r²SCAN single point with density of states (8 atoms, 432 k-points, 2,645-point k-mesh for the density of states): 70 s on 4 vCPUs (Intel Xeon)."]}}